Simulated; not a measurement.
{"material": "perovskite SrTiO₃ with 1 Ca for Sr and 1 Zr for Ti in 8 formula units, with its cations in a quasi-random order, stress-free", "wanted": "its permittivity, soft modes and gap, as a capacitor's dielectric", "series": ["perovskite SrTiO₃ with 1 M for Sr and 1 Zr for Ti in 8 formula units, with its cations in a quasi-random order, stress-free: M changes", "perovskite SrTiO₃ with n times 1 Ca for Sr and 1 Zr for Ti, with its cations in a quasi-random order, stress-free: the share changes", "perovskite SrTiO₃ with 1 Ca for Sr and 1 M for Ti in 8 formula units, with its cations in a quasi-random order, stress-free: M changes", "perovskite SrTiO₃ with 1 Ca for Sr in 8 formula units, made neutral, with its cations in a quasi-random order, stress-free: what makes it neutral changes", "perovskite ATiO₃ with 1 Ca for A and 1 Zr for Ti in 8 formula units, with its cations in a quasi-random order, stress-free: A changes"], "method": "Plane-wave PAW DFT in VASP 6.6.1 (a patched build, r10), at 0 K and without spin, in a neutral periodic cell, Sr₇CaTi₇ZrO₂₄. It has a cutoff of 600 eV, mostly the GW potentials, a correction for Pulay stress, and 8 k-points, moved a quarter of a step off Γ. Its cations' order is the one in that cell whose pair correlations are nearest to a random alloy's. The learned potential PET-MAD searched for distortions from 34 shaken starts, and PBEsol relaxed its lowest 3 minima and went on from the lowest. Each functional relaxed the atoms and the lattice itself, and went on downhill wherever a vibration at Γ was unstable, alone or with a strain, whose stiffness was taken from the learned potential. So only distortions with this cell's period were tried. Force constants are by central differences: along all 117 directions in PBEsol, and along the soft and polar ones (21 in r²SCAN+rVV10 and 23 in the LDA) in the others, with PBEsol's between the rest. Optical permittivities and Born charges are by perturbation theory, which VASP doesn't have for meta-GGAs. So each permittivity that is labelled r²SCAN+rVV10 has that functional's structure and forces, but PBEsol's optical part and Born charges on that structure. For fields of 1 MV/cm, the atoms are relaxed at fixed strain under the field's forces on their zero-field Born charges, with the symmetry that the field leaves. Gaps are on a finer mesh through Γ. A hybrid's is for the r²SCAN+rVV10 structure, as PBEsol's gap there plus the hybrid's change from it on a coarse mesh. The dielectric-dependent hybrid is PBE0 with its share of exact exchange set to 1 over PBEsol's mean optical permittivity there.", "definitions": "Permittivities are relative and at fixed strain, for one domain with classical ions at 0 K, and have no part from moving walls, hopping defects or carriers. a, b and c are the conventional axes of the ideal perovskite structure, as this cell deforms them. Where it shears them, values along a, b and c are along the three perpendicular directions that lie nearest to them. A mean is a third of the trace. A numerical range is for every force constant being 0.1 eV/Å² stiffer or softer, and a permittivity is given as over a value where a direction that carries a dipole is too flat to resolve. The permittivity between two fields is the change in electric displacement over the change in field, each applied to the relaxed cell. An axis's soft mode is the lowest transverse vibration that gives at least a tenth of the ions' permittivity along it, or else the one that gives most. Where several give about a tenth, a slight change in the forces can change which that is. A negative frequency is an imaginary one. A polar distortion is one that allows a polarisation which the ions on their ideal sites wouldn't, and may be only a dopant's off-centring. Shifts are from the nearest ideal sites, less the anions' mean shift. Their polarisation has no part from the electrons, and includes that of the atoms that move around a dopant or vacancy, which isn't ferroelectricity. Space groups hold within 0.012 Å, and coordinations are Hoppe's effective ones. A cell's framework is the bonds of the cations on Ti's sites, up to 1.3 times each one's mean length. The cell counts as its phase while it keeps most of the ideal framework's bonds, gains few others, and keeps roughly its shape, so it may be tilted, distorted, or rebuilt around a dopant.", "known_errors": ["Against measurements, where the first method is judged by marks that were set beforehand. In these checks alone, a cell with any polar distortion counts as having a 1/ε of 0, since none of the measured crystals is ferroelectric.", "1/ε of titanates and KTaO₃ at room temperature, in r²SCAN+rVV10, PBEsol and the LDA: 5 values are off by a mean 46%, 61% and 32%, or with signs −43%, −61% and −12% (mark 20%). That misses. Scored again afterwards, with each polar cell's own permittivity: 5 values are off by a mean 36%, 42% and 32%, or with signs −33%, −41% and −12%.", "1/ε of rutile, titanates and BaZrO₃ under 50 K, in r²SCAN+rVV10, PBEsol and the LDA: 6 values are off by a mean 32%, 49% and 31%, or with signs −27%, −49% and −2.7% (mark 20%). That misses.", "1/ε between undoped oxides or their axes, in r²SCAN+rVV10, PBEsol and the LDA: 20 changes are off by 23%, 24% and 26% of their mean size (mark 50%); the sign is right in 20, 20 and 20 of 20 (mark 80%). That passes. Scored again afterwards, with each polar cell's own permittivity: 20 changes are off by 24%, 26% and 26% of their mean size; the sign is right in 20, 19 and 20 of 20.", "1/ε with doping or alloying, in rutile, perovskites and MgO, where Al in rutile has only a sign, in r²SCAN+rVV10, PBEsol and the LDA: 7 changes are off by 132%, 122% and 136% of their mean size (mark 50%); the sign is right in 8, 5 and 7 of 10 (mark 80%). That misses. Scored again afterwards, with each polar cell's own permittivity: 7 changes are off by 62%, 72% and 63% of their mean size; the sign is right in 8, 6 and 7 of 10.", "Whether a crystal, alloy or strained film is ferroelectric when cold, in r²SCAN+rVV10, PBEsol and the LDA: it's right in 17, 15 and 17 of 19 (mark 80%). That passes.", "SrTiO₃'s permittivity between ±1 MV/cm at room temperature, from a fit that is probably extrapolated, and which of two directions in rutile a field lowers more, in r²SCAN+rVV10, PBEsol and the LDA: 1 value is off by 39%, 54% and 17%, or with signs 39%, 54% and 17% (mark 30%); the sign is right in 1, 1 and 1 of 1 (mark 100%). That misses.", "Undoped oxides' soft modes at room temperature, in r²SCAN+rVV10, PBEsol and the LDA: 11 values are off by a mean 17%, 27% and 15%, or with signs −14%, −27% and −9% (mark 15%). That misses.", "Undoped oxides' lattice constants at room temperature, in r²SCAN+rVV10, PBEsol and the LDA: 12 values are off by a mean 0.2%, 0.3% and 1.2%, or with signs −0.2%, −0.3% and −1.2% (mark 0.5%). That passes.", "Undoped oxides' optical permittivity, which for the first method is PBEsol's on its structure, in r²SCAN+rVV10, PBEsol and the LDA: 7 values are off by a mean 15%, 16% and 15%, or with signs 15%, 16% and 15% (mark 10%). That misses.", "Undoped oxides' gaps, mostly optical ones, in HSE06, the dielectric-dependent hybrid, r²SCAN+rVV10, PBEsol and the LDA: 18 values are off by a mean 8%, 6%, 29%, 42% and 40%, or with signs −2.6%, 3.0%, −29%, −42% and −40% (mark 10%); 11 changes are off by 38%, 20%, 38%, 48% and 43% of their mean size (mark 50%); the sign is right in 10, 11, 10, 9 and 10 of 11 (mark 80%). That passes.", "Undoped SrTiO₃ is slightly ferroelectric here in r²SCAN+rVV10 and PBEsol, but not in the LDA, so a change that undoes this can raise its permittivity. The real crystal isn't polar even when cold, because of its ions' quantum motion, which is left out here.", "A ferroelectric cell's permittivity is that of one frozen domain. So a dopant or strain that makes it more polar can lower it here, and yet raise it at room temperature, by bringing the Curie point nearer. No such permittivity has a check against measurements.", "A finer k-mesh moved a soft mode's force constant by up to 0.1 eV/Å² in rutile, anatase and SrTiO₃, which is about 3% of a permittivity of 100, and 30% of one of 1,000. Equivalent axes can differ by as much. Four cases were repeated whole on finer meshes, which moved their gaps by under 1%.", "In the first 63 repeats in Quantum ESPRESSO, with other potentials, PBEsol's 1/ε differed by a median 3%. Soft crystals differed more: KTaO₃'s permittivity was about 330 here and 2,500 there, and BaO's 109 and 75.", "A doped cell is one arrangement, and not an average over them. So the arrangement, and the cell's shape, can decide the sign of a change, and of a trend with the share.", "The learned potential slightly favours polar forms. Of the first 135 cells that were searched again from another seed, two ended lower, by 1 and 4 meV per formula unit. "], "doubts": ["Some of these results are doubtful; see the notes after them."], "static_permittivity_along_a_b_c": {"r²SCAN+rVV10": [80.0, 136, 110], "PBEsol": [75.0, 128, 93.9], "LDA": [89.2, 289, 139]}, "mean_static_permittivity": {"r²SCAN+rVV10": 108, "PBEsol": 99.0, "LDA": 172}, "principal_static_permittivities": {"r²SCAN+rVV10": [72.3, 113, 140], "PBEsol": [69.2, 96.9, 131], "LDA": [88.7, 137, 290]}, "optical_permittivity_along_a_b_c": {"PBEsol on the r²SCAN+rVV10 structure": [5.76, 5.87, 5.82], "PBEsol": [5.72, 5.83, 5.77], "LDA": [5.87, 5.99, 5.92]}, "along b (the most polarisable axis in PBEsol)": {"static_permittivity's_numerical_range": {"r²SCAN+rVV10": [125, 153], "PBEsol": [115, 156], "LDA": [237, 391]}, "permittivity_between_fields_of_±1_MV_per_cm": {"r²SCAN+rVV10": 196, "PBEsol": 206, "LDA": 183}, "polarisation_gained_in_each_field_uC_per_cm2": {"r²SCAN+rVV10": [7.79, 26.7], "PBEsol": [7.86, 28.45], "LDA": [10.1, 22.05]}, "energy_stored_in_each_field_J_per_cm3": {"r²SCAN+rVV10": [3.44, 6.91], "PBEsol": [3.54, 7.81], "LDA": [4.14, 6.84]}}, "soft_mode_along_a_b_c_per_cm": {"r²SCAN+rVV10": [71, 86, 131], "PBEsol": [74, 81, 129], "LDA": [144, 52, 92]}, "its_share_of_the_ions'_permittivity": {"r²SCAN+rVV10": [0.11, 0.22, 0.13], "PBEsol": [0.11, 0.13, 0.11], "LDA": [0.16, 0.21, 0.14]}, "the_cell's_lowest_and_highest_optical_vibration_per_cm": {"PBEsol": [50, 819]}, "gap_eV": {"r²SCAN+rVV10": 2.62, "PBEsol": 2.27, "LDA": 2.16, "HSE06": 3.76, "dielectric-dependent hybrid": 3.79}, "dielectric-dependent_hybrid's_share_of_exact_exchange": 0.172, "space_group": {"r²SCAN+rVV10": "P1, with a polar distortion", "PBEsol": "P1, with a polar distortion", "LDA": "P1, with a polar distortion"}, "a_b_c_A": {"r²SCAN+rVV10": [3.923, 3.917, 3.916], "PBEsol": [3.918, 3.911, 3.91], "LDA": [3.876, 3.875, 3.869]}, "angles_deg": {"r²SCAN+rVV10": [89.9, 90.0, 90.0], "PBEsol": [90.0, 90.0, 90.0], "LDA": [89.9, 90.1, 89.9]}, "volume_per_formula_unit_A3": {"r²SCAN+rVV10": 60.18, "PBEsol": 59.91, "LDA": 58.11}, "mean_polar_shift_of_Ti_along_a_b_c_A": {"r²SCAN+rVV10": [-0.08, 0.05, -0.062], "PBEsol": [-0.087, 0.057, -0.073], "LDA": [-0.067, 0.032, -0.049]}, "polarisation_of_the_ions'_shifts_by_formal_charges_uC_per_cm2": {"r²SCAN+rVV10": 16.1, "PBEsol": 18.5, "LDA": 13.4}, "mean_angle_at_the_anions_that_join_octahedra_deg": {"r²SCAN+rVV10": 166.0, "PBEsol": 164.9, "LDA": 164.6}, "what_explains_them_in_r²SCAN+rVV10": {"by_element": {"Sr": {"mean_bond_A": 2.711, "shortest_bond_A": 2.51, "coordination": 10.5, "largest_shift_A": 0.12, "mean_PBEsol_born_charge_along_a_b_c_e": [2.56, 2.53, 2.53]}, "Ca": {"mean_bond_A": 2.604, "shortest_bond_A": 2.405, "coordination": 9.0, "largest_shift_A": 0.24, "mean_PBEsol_born_charge_along_a_b_c_e": [2.37, 2.66, 2.55]}, "Ti": {"mean_bond_A": 1.947, "shortest_bond_A": 1.868, "coordination": 5.7, "largest_shift_A": 0.14, "mean_PBEsol_born_charge_along_a_b_c_e": [6.51, 6.73, 6.66]}, "Zr": {"mean_bond_A": 2.062, "shortest_bond_A": 2.039, "coordination": 6.0, "largest_shift_A": 0.05, "mean_PBEsol_born_charge_along_a_b_c_e": [6.47, 6.59, 6.54]}, "O": {"largest_shift_A": 0.46, "mean_PBEsol_born_charge_along_a_b_c_e": [-3.01, -3.09, -3.06]}}, "framework's_bonds": {"ideal": 48, "lost": 0, "new": 0}, "valence_edge": {"over_the_mean_potential_at_the_oxygen_cores_eV": 122.05, "elements'_shares": {"O": 0.98}}, "conduction_edge": {"over_the_mean_potential_at_the_oxygen_cores_eV": 124.67, "elements'_shares": {"Ti": 0.92, "O": 0.05}}}, "changes": {"from": "perovskite SrTiO₃, stress-free", "1000 over the mean static permittivity": {"r²SCAN+rVV10": 7.7, "PBEsol": 7.0, "LDA": 4.3, "methods_agree_on_the_sign": "yes"}, "the permittivity between fields of ±1 MV/cm along the most polarisable axis": {"r²SCAN+rVV10": -43.0, "PBEsol": -61.0, "LDA": -12.0, "methods_agree_on_the_sign": "yes"}, "the gap, in eV": {"r²SCAN+rVV10": 0.24, "PBEsol": 0.15, "LDA": 0.18, "HSE06": 0.27, "dielectric-dependent hybrid": 0.37, "methods_agree_on_the_sign": "yes"}}, "second_code": {"method": "PBEsol in Quantum ESPRESSO 7.5, with PseudoDojo's norm-conserving potentials at 100 Ry, on VASP's PBEsol structure and k-points. It has its own optical permittivity, Born charges and forces, with the ions free only along VASP's responses to fields. A negative inverse means that this structure is unstable there.", "1000_over_each_principal_static_permittivity": {"VASP": [7.6, 10.3, 14.4], "Quantum ESPRESSO": [7.8, 10.6, 14.6]}, "mean_optical_permittivity": {"VASP": 5.78, "Quantum ESPRESSO": 5.72}, "its_pressure_less_VASP's_GPa": -0.5}, "r²SCAN+rVV10_structure": {"cell_A": [[7.846, 0.003, -0.001], [0.003, 7.835, 0.004], [-0.001, 0.004, 7.832]], "fractional_positions": {"Sr": "0.9967 0.0024 0.9925; 0.9948 0.4914 0.9919; 0.9898 0.5021 0.5035; 0.5050 0.0063 0.9932; 0.5003 0.0112 0.4995; 0.4978 0.4951 0.9903; 0.4973 0.5030 0.5008", "Ca": "0.9782 0.0138 0.5005", "Ti": "0.2393 0.2471 0.2445; 0.2430 0.2527 0.7416; 0.2409 0.7590 0.7475; 0.7429 0.2570 0.2473; 0.7460 0.2524 0.7462; 0.7507 0.7568 0.2428; 0.7414 0.7535 0.7431", "Zr": "0.2486 0.7511 0.2517", "O": "0.2587 0.2687 0.0024; 0.0022 0.2155 0.2427; 0.2884 0.0073 0.2290; 0.2351 0.2178 0.5037; 0.0010 0.2448 0.7609; 0.2556 0.9980 0.7757; 0.2187 0.7243 0.9929; 0.9936 0.7859 0.2956; 0.2243 0.4888 0.2781; 0.2939 0.7650 0.5115; 0.0038 0.7584 0.7158; 0.2498 0.4947 0.7295; 0.7421 0.2443 0.0006; 0.5058 0.2766 0.2645; 0.7250 0.9988 0.2565; 0.7671 0.2493 0.5017; 0.5031 0.2498 0.7390; 0.7531 0.9997 0.7441; 0.7863 0.7548 0.0034; 0.5120 0.7180 0.2225; 0.7839 0.4964 0.2475; 0.7211 0.7423 0.5048; 0.5070 0.7480 0.7848; 0.7558 0.4981 0.7558"}}, "notes_on_the_results": {"doubts": ["In the LDA a vibration that carries a dipole is so soft that the static permittivity along b (the most polarisable axis in PBEsol) is uncertain by more than 20%.", "In r²SCAN+rVV10, PBEsol and the LDA a field of 1 MV/cm seems to switch the cell to another polarisation or form, which may even lie slightly lower, so the permittivity between the fields includes that jump, and may not be reversible.", "In r²SCAN+rVV10, PBEsol and the LDA the cell is polar, so its permittivity may be a frozen ferroelectric's, and far from that at room temperature."]}, "run_times": ["a search with the learned potential PET-MAD, 3 runs (20 to 40 atoms): 64 to 254 s each on 16 vCPUs (AMD EPYC).", "PBEsol permittivity and Born charges by perturbation theory in Quantum ESPRESSO (40 atoms): 2,605 s on 32 vCPUs (AMD EPYC).", "PBEsol forces on displaced atoms in Quantum ESPRESSO, 3 runs (40 atoms): 537 to 750 s each on 32 vCPUs (AMD EPYC, Intel Xeon)."]}